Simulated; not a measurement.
{"step": "SiH2F* → SiHF* + H*", "face": "C54-TiSi₂(131)", "about": "Part of a network of reactions for the thermal atomic layer deposition of TiSi2 on itself. The slab was cut from the crystal at rev-vdW-DF2's lattice (a = 4.805, b = 8.267, c = 8.541 Å), and is 7.5 Å thick, with its lowest 50% of atoms held and Si and Ti outermost. In rev-vdW-DF2 its surface energy is 10% above that of the lowest face that was tried, (111), at chemical potentials midway between those of the film's equilibria with its two neighbouring solids. In rev-vdW-DF2's tests of this slab with Cl, CO and an adatom, a finer k-mesh than the energies' moved an energy of adsorption by up to 0.01 eV (0.8%), a wider cell (where the site was the same) by 0.008 eV (0.5%), and more held layers by 0.01 eV (0.7%), where the percentages are of those energies' mean size. By rev-vdW-DF2's static energies this ending would take up more Si even at the film's Si-poor limit, so a lone fragment here binds to a face that would probably be partly covered. The film is taken to be this form of the crystal, though it may grow in another, or be amorphous.", "method": "Plane-wave PAW DFT in our DFT code. rev-vdW-DF2 made the structures and vibrations, from starts that learned potentials proposed, and r²SCAN+rVV10, optB88-vdW and RPBE are single points on those structures. optB88-vdW is close kin to rev-vdW-DF2, so their agreement shows little, and RPBE has no dispersion, so it binds large fragments too weakly. A star marks what is adsorbed. Each fragment is alone in its cell on a clean face, where a film that grows is crowded and rough. Energies are electronic, with no zero-point energy unless they say so. The slab is Ti24Si48, with its lowest 36 atoms held, in a cell of 1.11 nm² by 25 Å, with a dipole correction. Its k-mesh is 2×2 shifted for structures and 3×3 shifted for energies, which are extrapolated from a Gaussian smearing of 0.2 eV. Each energy had a search for lower electronic states. rev-vdW-DF2's also tested for a magnet, and the other methods have spin only where it found one. Wavenumbers are with the slab held still, so by the reduced mass the stretch of a bond to one of its atoms is too low, by up to about half where that atom is much the lighter. Reactants and products are each at their lowest found, and apart, from runs that aren't among those timed here. Atoms count as bonded within 1.22 times the sum of their covalent radii plus 0.1 Å, and hollows of different stacking aren't told apart.", "search": "The learned potential PET-MAD began 18 scans and 40 guesses with the bonds half made, and refined the lowest, which it also tried at 24 other places. Another learned potential climbed from 32 copies of the lowest tops. DFT tried 4 of the lowest paths, and a lower one may exist. Moves between sites and conformers are taken to be faster than the step. One calculator jumped between all these structures, which is the likely cause of any warning on its trajectory's energy.", "known_errors": ["Against 15 barriers of small molecules on Ru, Rh, Ir and NiAl, derived from measurements (three are those of functionals that match molecular beams, one of them RPBE), the mean absolute error was 0.41 eV (46% of the mean size) in rev-vdW-DF2, 0.50 (55%) in r²SCAN+rVV10, 0.35 (39%) in optB88-vdW and 0.16 (18%) in RPBE. On average rev-vdW-DF2 put the 7 from the gas 0.56 eV (77%) too low, the 5 splittings on the surface 0.29 eV (31%) too low and the 3 recombinations 0.28 eV (22%) too high. In rev-vdW-DF2, 29 differences between them of over 0.2 eV (0.87 on average) were 58% off, and 86% had the right sign. So rev-vdW-DF2 missed our pass mark (0.2 eV and 25%, with differences under 50% off and 85% right in sign). RPBE met it. Trends between faces are barely tested. No measured case had a halogen, a precursor or a large ligand, or was on Mo or a silicide.", "A random 162 steps were searched again on PET-MAD alone, about three times as hard and from another seed. In rev-vdW-DF2 its top was over 0.1 eV lower (about 14% of a typical barrier) in 24, and that much higher in 11. Only 10 of the lower ones were converged saddles that lead to the products, and those were at most 0.5 eV lower.", "As a test of the program alone, VASP made r²SCAN+rVV10 single points on the same structures for 1099 steps of smaller fragments without spin. Its barriers differed from our DFT code's by a mean 0.004 eV (0.6% of their mean size), and by at most 0.03."], "outcome": "The top is a saddle that was converged on DFT's forces, with a negative curvature along its mode. DFT relaxations from its two sides gave the structures before and after it. Those could stop at 0.05 eV/Å, so either may be a shelf and no true minimum.", "top_above_the_reactants_eV": {"rev-vdW-DF2": 0.55, "r²SCAN+rVV10": 0.59, "optB88-vdW": 0.55, "RPBE": 0.57, "range": "0.04 eV, 7% of their mean size (0.04 eV without RPBE)"}, "reaction_energy_eV": {"rev-vdW-DF2": 0.11, "r²SCAN+rVV10": 0.12, "optB88-vdW": 0.12, "RPBE": 0.14, "range": "0.03 eV, 24% of their mean size (0.01 eV without RPBE)", "signs": "agree"}, "rates": {"about": "By transition-state theory, at kT/h over the highest in free energy of the top and the two sides, with no tunnelling, diffusion or count of equivalent paths. Where two fragments meet, a constant is per site, and is to be multiplied by both coverages. The adsorbate's atoms vibrate harmonically on a rigid slab, with imaginary modes and those under 50 cm⁻¹ raised to that, which understates the entropy of what is loosely bound.", "°C": [200, 300, 400], "forward": {"rev-vdW-DF2_zero_point_change_to_the_top_eV": -0.08, "rev-vdW-DF2_prefactor_over_the_top_at_300_°C_per_s": "1.5e+13", "log10_rate_constant_per_s": {"rev-vdW-DF2": [8.0, 9.0, 9.7], "r²SCAN+rVV10": [7.6, 8.6, 9.3], "optB88-vdW": [8.0, 9.0, 9.6], "RPBE": [7.8, 8.8, 9.5], "range": [0.4, 0.4, 0.4], "range_without_RPBE": [0.4, 0.4, 0.4]}}, "backward": {"rev-vdW-DF2_zero_point_change_to_the_top_eV": -0.04, "rev-vdW-DF2_prefactor_over_the_top_at_300_°C_per_s": "9.3e+12", "log10_rate_constant_per_s": {"rev-vdW-DF2": [8.7, 9.5, 10.0], "r²SCAN+rVV10": [8.4, 9.2, 9.8], "optB88-vdW": [8.7, 9.5, 10.1], "RPBE": [8.8, 9.5, 10.1], "range": [0.4, 0.3, 0.3], "range_without_RPBE": [0.3, 0.3, 0.3]}}}, "in_rev-vdW-DF2": {"apart": {"SiH2F*": "Si to 3 Si and 2 Ti; H to 1 Ti (×2)", "SiHF*": "Si to 3 Si and 2 Ti; H to 1 Ti", "H*": "H to 2 Ti"}, "along_the_path": {"before": {"eV_against_the_top_on_the_structures_mesh": -0.55, "parting_Si2–H4_Å": 1.65, "bonded": "Si to 3 Si and 2 Ti; H to 1 Ti (×2)"}, "top": {"eV_against_the_top_on_the_structures_mesh": 0.0, "parting_Si2–H4_Å": 3.21, "bonded": "Si to 3 Si and 2 Ti; H to 1 Ti; H to 1 Si and 1 Ti"}, "after": {"eV_against_the_top_on_the_structures_mesh": -0.28, "parting_Si2–H4_Å": 3.96, "bonded": "Si to 3 Si and 2 Ti; H to 1 Ti; H to 1 Si and 2 Ti"}}, "at_the_top": {"bonds_to_the_slab_Å": {"Si2–Si(s)": [2.36, 2.41, 2.65], "Si2–Ti(s)": [2.66, 2.94], "H3–Ti(s)": [1.91], "H4–Si(s)": [1.66], "H4–Ti(s)": [1.99]}, "own_bonds_Å": {"F1–Si2": 1.63, "Si2–H3": 1.66}, "bader_charge_e": -1.0, "bader_charges_e": {"F1": -0.87, "Si2": 1.09, "H3": -0.62, "H4": -0.6}, "work_function_eV": {"clean": 4.38, "with_it": 4.81}, "d_band_centre_of_the_bonded_atoms_when_clean_eV": 0.95, "largest_move_of_a_slab_atom_Å": 0.18, "wavenumbers_cm-1": "370i 87 121 201 251 279 534 776 802 1225 1288 1319", "structure_Å": "F1 0.00 0.00 2.66; Si2 0.58 0.16 1.14; H3 2.12 0.40 1.71; H4 0.56 -3.04 1.17; Si(s) 1.45 -1.05 -0.75; Si(s) -1.45 0.22 -0.56; Si(s) 0.27 2.19 -0.04; Ti(s) 2.87 0.95 0.03; Ti(s) -0.74 -2.17 -0.06; Si(s) 1.79 -3.32 0.08"}}, "run_times": ["a search for a fragment's poses with the learned potential PET-MAD (76 atoms): 145 s on 16 vCPUs (AMD EPYC).", "a search for a step's saddles with the learned potential PET-MAD (76 atoms): 632 s on 16 vCPUs (AMD EPYC).", "rev-vdW-DF2 search for a saddle and its ends in our DFT code, with the learned potential PET-MAD choosing the steps, 2 runs (76 atoms): 536 to 897 s each on 16 vCPUs (AMD EPYC, Intel Xeon).", "rev-vdW-DF2 relaxation of a slab in our DFT code (72 atoms): 31 s on 16 vCPUs (AMD EPYC).", "rev-vdW-DF2 single point on a slab in our DFT code, with a search for lower electronic states, 3 runs (72 to 76 atoms): 14 to 344 s each on 16 vCPUs (AMD EPYC).", "r²SCAN+rVV10 single point on a slab in our DFT code, with a search for lower electronic states, 2 runs (72 to 76 atoms): 104 to 120 s each on 16 vCPUs (AMD EPYC, Intel Xeon).", "optB88-vdW single point on a slab in our DFT code, with a search for lower electronic states, 2 runs (72 to 76 atoms): 31 to 111 s each on 16 vCPUs (AMD EPYC, Intel Xeon).", "RPBE single point on a slab in our DFT code, with a search for lower electronic states, 2 runs (72 to 76 atoms): 40 to 43 s each on 16 vCPUs (AMD EPYC, Intel Xeon).", "searches for saddles and their ends with a learned potential, and not DFT (76 atoms): 16 s on one shared H100.", "rev-vdW-DF2 force constants of an adsorbate by finite differences in our DFT code (76 atoms): 238 s on 16 vCPUs (Intel Xeon)."]}